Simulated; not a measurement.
{"formula": "CrMn6P4", "space_group": "P-6m2", "property": "optical response and colour of a metal", "method": {"name": "r²SCAN", "program": "our DFT code", "known_error": "In our tests on 21 metals, its reflectance near 633 nm missed the measured one by 4 percentage points in the median, but by 19 to 28 in copper, TiN and AuAl₂, and in an earlier test by 38 in VN."}, "notes": ["The spectrum is that of independent particles, without local fields or spin–orbit coupling. The free electrons' damping isn't calculated, but taken as 0.1 eV. The transitions between bands are smeared by 0.1 eV, and their lifetimes, which would smooth peaks and dips, are left out.", "A reflectance is a flat surface's at normal incidence, and the colour is that of its mirror reflection in daylight. They and ε are means over polarisations. The film is free-standing and has that mean ε, and the sunlight is AM1.5G. The sphere is far smaller than the wavelength, and a value for a range is a mean over photon energy.", "These are the figures of the magnetic order that is given, and can change much with that order. The plasma energy and colour can be far off if the moments are false.", "The lowest plasmon is taken as the first energy at which ε₁ rises through zero with an ε₂ under 2, or under 5 if that zero is sharp. The strongest peak of energy loss can lie far higher. Over 8 eV ε₁ often grazes zero, so the plasmon can be many eV wide, and another zero could have counted. Its energy hasn't been tested against measurement.", "The remaining notes are on the crystal's structure and ground state.", "r²SCAN puts the magnetic metals Cr, Fe and Co too low in energy beside many of their compounds, so one that has been made can seem unstable, most of all where that element is among its competing phases.", "r²SCAN can give a metal moments that are too large, or that the real one lacks, and can choose the wrong order."], "caution": "The crystal's structure or ground state is in some doubt; see the notes after the results.", "structure": {"cell": {"a": 6.961, "c": 3.286}, "sites": [["Cr", "1a", 0, 0, 0], ["Mn", "3j", 0.5342, 0.4658, 0], ["Mn", "3k", 0.2013, 0.7987, 0.5], ["P", "1c", "1/3", "2/3", 0], ["P", "3k", 0.8291, 0.1709, 0.5]], "relaxed_in": "r²SCAN", "starting_structure": "a calculated one from the Alexandria database"}, "values": {"unscreened_plasma_energy_of_free_electrons_eV": 2.38, "least_unscreened_plasma_energy_over_polarisations_eV": 2.31, "polarisation_of_plasmon_and_onset": "none, as they are those of the mean ε", "lowest_plasmon_eV": 21.15, "interband_onset_eV": null, "reflectance_percent": {"450 nm": 49, "550 nm": 50, "633 nm": 51, "650 nm": 51}, "permittivity_at_633_nm": {"ε1": 4.8, "ε2": 20}, "interband_ε2": {"0.5 eV": 40, "0.75 eV": 36, "1 eV": 33, "1.25 eV": 31, "1.5 eV": 23, "2 eV": 20, "3 eV": 14, "5 eV": 8.9}, "colour_CIELAB": {"L*": 76, "a*": 0, "b*": 1, "C*": 1}, "sunlight_absorbed_by_an_opaque_piece_percent": 47, "daylight_through_a_10_nm_film_percent": 23, "width_of_hyperbolic_range_eV": 0.0, "absorption_of_a_small_sphere_in_water_um2_per_um3": {"400 to 700 nm": 14, "700 to 1350 nm": 4.8}, "mean_interband_ε2_from_800_to_2500_nm": 32}, "ground_state": {"method": "r²SCAN", "program": "our DFT code", "energy_above_hull_meV_per_atom": 45, "magnetic_order": "ferromagnetic", "kind_of_order_is_decided_in_this_method": false}, "repeats": [{"of": "a metal's optical spectrum", "report": ["Where the record gives no value, any figure that this repeat has for it isn't a value either.", "Optical spectrum by independent particles, in VASP with r²SCAN, on the structure that r²SCAN relaxed in our DFT code, without local fields or spin–orbit coupling. It takes from our DFT code what the highest bands add to ε₁. The free electrons' damping isn't calculated, but taken as 0.1 eV. VASP smears the transitions by 0.25 eV, against 0.1 in our DFT code, so more of the lowest ones' absorption can show at 0.5 eV.", "The free electrons' plasma energy is 2.57 eV (2.5 across c and 2.7 along c). The mean ε₁ first rises through zero at 0.44 eV, but with an ε₂ of 59 that is too damped to count as a plasmon. The lowest zero that is sharp, or has little loss, is the plasmon at 21.37 eV.", "The transitions between bands give a mean ε₂ of 46 at 0.5 eV, 33 at 1 eV, 20 at 2 eV, 14 at 3 eV and 9.0 at 5 eV. It is already over 1 at 0.3 eV, the lowest energy that is looked at, so no onset is given. A clear window, in which it stays under 1 just above the plasmon, is looked for only where the plasmon lies under 5 eV.", "At 633 nm (1.96 eV) the mean ε is 4.9 + 20i, which carries no surface plasmon at this wavelength, so that the quality −ε₁/ε₂ counts as 0, and a flat surface reflects 51%, as a mean over polarisations.", "It reflects 49% at 450 nm, 50% at 550 nm and 51% at 650 nm. In daylight that is a lightness L* of 76, with a* = 0 (red is positive and green negative) and b* = 2 (yellow is positive and blue negative), for a chroma of 2.", "An opaque piece absorbs 47% of sunlight (AM1.5G), and a free film 10 nm thick, with its ε averaged over directions, would pass 23% of daylight.", "A sphere of it in water, far smaller than the wavelength, has a cross-section for absorption, in μm² for each μm³, of 13 from 400 to 700 nm and 4.7 from 700 to 1350 nm, as means over photon energy. It has no strong, clear peak between 0.5 and 5 eV, but rises to 46 by 5 eV. The sphere's plasmon needs ε₁ near −3.5 and a small ε₂.", "From 800 to 2500 nm the transitions between bands give a mean ε₂ of 33. Within that range their ε₂ is 46 at 0.5 eV, 36 at 0.75 eV, 33 at 1 eV, 29 at 1.25 eV and 24 at 1.5 eV.", "From 5.66 eV to 6.12 eV, ε₁ is negative for one polarisation and positive for another, and that is the widest of several such stretches. But to count as hyperbolic it has to be larger in size than ε₂ in both, and no such range is 0.05 eV wide. Within that stretch it comes nearest at 5.85 eV, where ε is −0.37 + 8.7i across c and 0.37 + 8.5i along c.", "These values are from the mean of the spectra on several k-meshes, whose plasma energies are 2.5, 2.6 and 2.6 eV."]}], "notes_on_the_results": {"notes": ["The free electrons' plasma energy is 2.38 eV (2.3 across c and 2.5 along c). The mean ε₁ first rises through zero at 0.51 eV, but with an ε₂ of 44 that is too damped to count as a plasmon. The lowest zero that is sharp, or has little loss, is the plasmon at 21.15 eV.", "The mean ε₂ of the transitions between bands is already over 1 at 0.3 eV, the lowest energy that is looked at, so no onset is given. A clear window, in which it stays under 1 just above the plasmon, is looked for only where the plasmon lies under 5 eV.", "The absorption of a small sphere of it in water has no strong, clear peak between 0.5 and 5 eV, but rises to 46 μm² per μm³ by 5 eV. The sphere's plasmon needs ε₁ near −3.5 and a small ε₂.", "From 5.63 eV to 6.17 eV, ε₁ is negative for one polarisation and positive for another, and that is the widest of several such stretches. But to count as hyperbolic it has to be larger in size than ε₂ in both, and no such range is 0.05 eV wide. Within that stretch it comes nearest at 6.03 eV, where ε is −0.47 + 8.2i across c and 0.45 + 8.1i along c.", "The remaining notes are on the crystal's structure and ground state.", "The magnetic order is undecided, since the lowest states are too close to rank with confidence."]}, "run_times": {"this_property": ["Our DFT code, r²SCAN single point with independent-particle optics (11 atoms, 720 k-points, 152 bands, k·p interpolation between the k-points, spin-polarised): 4.0 min on 4 vCPUs (AMD EPYC)."]}}